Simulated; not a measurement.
{"material": "amorphous Sn₃₈In₃₆Ga₂₆ oxide", "nominal_atomic_percent": {"Ga": 9.67, "In": 13.38, "O": 62.83, "Sn": 14.13}, "how_its_cells_were_made": "The learned potential PET-MAD-S 1.6 cooled 6 melts of about 100 atoms (starting temperature 3600 to 4000 K) at 79 to 88 K/ps, with its pressure corrected to DFT's, to 45% of their starting temperature, and then to 300 K in a few ps. VASP, in r²SCAN+rVV10 without spin, then relaxed each glass's atoms and volume at 0 K. Springs kept the hot anions from pairing. So fast a quench leaves more disorder than a real glass has, and the composition may really crystallise or unmix.", "cell": "Number 5 of 6. One cell's values scatter about the glass's.", "atoms_in_the_cell": {"Ga": 10, "In": 12, "O": 61, "Sn": 14}, "structure": {"method": "A learned potential's quench, last relaxed in r²SCAN+rVV10 by our DFT code.", "cubic_cell_side_angstrom": 10.616, "positions_angstrom": {"Ga": [[3.88, 9.98, 8.88], [0.52, 2.32, 2.2], [6.65, 9.7, 7.38], [1.18, 5.35, 3.26], [8.91, 8.73, 4.75], [9.22, 0.89, 6.51], [6.51, 9.48, 10.49], [5.88, 5.43, 8.48], [3.1, 8.04, 3.83], [5.62, 1.32, 2.09]], "In": [[8.01, 6.89, 6.81], [3.47, 2.47, 0.21], [6.42, 1.82, 8.49], [1.27, 10.54, 4.28], [1.22, 1.4, 8.59], [4.17, 10.56, 5.7], [0.47, 3.4, 5.45], [0.7, 6.01, 7.67], [5.39, 5.46, 4.75], [6.78, 2.43, 5.33], [3.0, 6.54, 10.26], [3.96, 7.34, 6.8]], "O": [[2.57, 10.56, 7.65], [9.72, 3.36, 1.48], [8.03, 2.51, 7.1], [8.16, 10.51, 10.5], [9.96, 4.65, 6.93], [10.2, 4.64, 3.97], [5.88, 0.84, 6.64], [4.16, 7.75, 2.16], [2.37, 9.62, 2.8], [0.21, 1.79, 6.75], [5.39, 3.61, 8.26], [10.19, 0.78, 1.43], [7.71, 9.46, 3.44], [5.42, 10.14, 1.48], [5.56, 2.6, 0.65], [3.97, 5.79, 8.35], [2.29, 9.09, 5.47], [3.61, 6.57, 4.92], [3.04, 0.32, 10.37], [4.79, 9.17, 7.3], [10.25, 9.9, 5.8], [1.49, 5.28, 9.42], [2.08, 7.58, 7.78], [9.33, 5.24, 9.99], [1.93, 4.56, 6.55], [6.29, 5.78, 10.28], [10.23, 9.33, 3.26], [4.81, 4.32, 3.05], [7.52, 8.76, 6.06], [8.38, 1.1, 4.87], [10.29, 2.67, 9.46], [0.11, 1.62, 3.83], [9.22, 6.77, 2.23], [7.25, 8.47, 8.9], [2.78, 1.33, 5.01], [3.65, 1.66, 2.18], [4.14, 8.46, 10.0], [9.97, 7.81, 7.72], [7.68, 5.38, 8.08], [4.52, 3.59, 5.66], [7.46, 4.99, 1.82], [5.64, 0.06, 9.27], [1.79, 8.17, 0.53], [5.86, 6.36, 6.71], [4.74, 9.1, 4.33], [9.59, 7.96, 0.08], [6.66, 6.79, 3.71], [0.27, 10.14, 8.79], [5.48, 1.61, 3.95], [2.89, 2.6, 8.76], [7.29, 4.39, 4.83], [7.58, 1.5, 2.05], [3.78, 4.75, 0.41], [8.3, 0.03, 7.86], [1.56, 2.87, 0.82], [1.91, 3.7, 3.68], [1.38, 7.17, 3.49], [7.68, 2.88, 9.76], [9.14, 6.92, 5.03], [6.89, 8.06, 1.03], [0.99, 5.73, 1.46]], "Sn": [[0.29, 7.82, 1.82], [6.01, 8.48, 2.86], [5.6, 4.56, 1.2], [8.78, 1.82, 0.4], [1.04, 9.16, 7.14], [8.1, 6.5, 0.48], [9.15, 9.23, 9.18], [3.36, 9.41, 1.09], [0.35, 4.36, 0.16], [8.4, 5.57, 3.64], [3.72, 2.76, 3.88], [8.94, 0.4, 3.06], [8.88, 3.84, 8.39], [3.56, 3.94, 7.46]]}}, "density": {"method": "The volume that VASP's r²SCAN+rVV10 gave after the learned potential's quench.", "known_error": "It was 4% from the measured density (root mean square) in 45 oxide glasses and dense films.", "g_per_cm3": 6.54}, "thermal_conductivity": {"method": "Calculated by the harmonic theory of Allen and Feldman, in r²SCAN+rVV10 without spin, by our plane-wave PAW DFT code. That relaxed the cell's atoms again at its volume, to 0.003 eV/Å, and found its force constants by perturbation theory, at 500 eV and Γ. They were interpolated to 4×4×4 wavevectors, with the long-ranged forces of the Born charges. A mode's diffusivity sums its couplings to the others by the heat flux, and we gave that sum's delta function a Gaussian's standard deviation of 1.1 meV, which is four spacings of the lower half of the modes. The modes have Bose–Einstein statistics, and the structure is frozen at every temperature. Anharmonicity, the long free paths of sound waves, any electrons' heat and a film's interfaces are left out.", "known_error": "It usually reads low, and it failed its check on films. For about 55 bulk oxide glasses at room temperature, it gave a median 0.8 of the measured value, and 0.65 to 1.1 for eight in ten. About a quarter of those were measured as diffusivities, which we multiplied by our own heat capacities. For 19 oxide and nitride films the median was 0.8 too, but that range was 0.5 to 1.6, and it predicted the changes between one laboratory's films no better than assuming none. In–Zn and In–Ga–Zn oxides read 0.45 to 0.75, and no oxide of Hf or Zr could be checked. Other temperatures are nearly unchecked, and the cold values can be much lower still, as Si₃N₄'s was at 100 K.", "at_300_k_w_per_m_k": 0.84, "along_x_y_and_z_at_300_k_w_per_m_k": [0.892, 0.802, 0.826], "by_temperature_w_per_m_k": {"100 K": 0.441, "150 K": 0.597, "200 K": 0.708, "250 K": 0.786, "300 K": 0.84, "400 K": 0.906, "500 K": 0.942, "600 K": 0.964}}, "dielectric_response": {"method": "Perturbation theory in r²SCAN+rVV10 by our DFT code, on a shifted 2×2×2 mesh, with the ions' part from the harmonic modes at Γ. One soft mode can dominate that part in a cell.", "known_error": "These weren't themselves checked against measurements. In 356 oxide cells both constants were a median 2% above those of a method in VASP, whose static constant erred by about 25% against measured oxides. That one was 1.6 to 1.8 times too high for five of nine films with much La or Zr, and only 0.4 to 0.6 of the four highest measured constants, those of Nb₂O₅, SrTa₂O₆, LaLuO₃ and a bismuth borate.", "electronic_dielectric_constant": 4.21, "static_dielectric_constant": 14.9, "mean_born_charges_e": {"Ga": 3.05, "In": 3.37, "O": -2.1, "Sn": 4.06}}, "run_times": ["r²SCAN+rVV10 relaxation, perturbation theory with a field and Allen–Feldman sums in our DFT code (97 atoms): 524 s on 16 vCPUs (AMD EPYC)."]}